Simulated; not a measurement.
{"formula": "KGeTaS5", "space_group": "P-1", "property": "orbital make-up of the electronic states", "method": {"name": "r²SCAN, with Löwdin's projections of the states", "program": "our DFT code", "known_error": "In our tests on 61 crystals, our DFT code and VASP agreed within 0.05 eV on a centre and 1 point on a share nine times in ten, but another choice of orbitals often changes a share by 10 to 60% of itself, and typically moves a centre by 0.1 eV, or by 0.3 for an early metal's d and 0.7 for a metal's p."}, "notes": ["Our DFT code projects the states on free atoms' orbitals, made orthogonal by Löwdin's method, and our own script averages over energy, so counts and shares are approximate.", "A shell's centre is the mean energy of the middle 80% of its filled states, over all its element's atoms, and its marks are the means around their 10% and 90% points. Its count includes its share of the bonds, so a formally empty shell has one too.", "Energies are from the valence-band top, and states are counted down to −17 eV. A shell may have gaps between its marks, so its centre is a mean and needn't be a level. Weight in a distant band can pull a mark far out, and the centre too.", "The shares of the highest filled and the lowest empty state are means over any states that are degenerate with them. Those within 0.3 eV can differ, since a flatter band nearby can outweigh that state.", "The rest of the states lies in shells that aren't named, such as most elements' outer s, or in no orbital, as between the atoms. Most metals' empty p shells aren't projected on, so their neighbours' counts and shares take in part of that weight.", "These states are calculated without spin–orbit coupling, which would split Ta 5d.", "The remaining notes are on the crystal's structure and ground state.", "The gap in r²SCAN is typically 20 to 30% too narrow, by our tests."], "structure": {"cell": {"a": 7.081, "b": 7.014, "c": 9.027, "alpha": 80.05, "beta": 70.37, "gamma": 74.5}, "sites": [["K", "2i", 0.126, 0.4199, 0.2002], ["Ge", "2i", 0.205, 0.9857, 0.8759], ["Ta", "2i", 0.4725, 0.76, 0.4939], ["S", "2i", 0.1168, 0.9477, 0.1422], ["S", "2i", 0.2521, 0.0677, 0.4979], ["S", "2i", 0.2644, 0.5687, 0.4709], ["S", "2i", 0.3479, 0.2416, 0.7966], ["S", "2i", 0.3932, 0.7016, 0.7884]], "relaxed_in": "r²SCAN", "starting_structure": "a calculated one from the Materials Cloud three-dimensional crystals database, as copied in the data set Massive Atomic Diversity"}, "values": {"filled_shells": {"K 3p": {"electrons_per_atom": 6.0, "centre_eV": -13.0, "lower_mark_eV": -13.1, "upper_mark_eV": -12.8}, "Ge 4s": {"electrons_per_atom": 1.2, "centre_eV": -9.61, "lower_mark_eV": -14.4, "upper_mark_eV": -5.6}, "Ge 4p": {"electrons_per_atom": 2.2, "centre_eV": null, "lower_mark_eV": null, "upper_mark_eV": -1.9}, "Ta 5d": {"electrons_per_atom": 3.5, "centre_eV": null, "lower_mark_eV": null, "upper_mark_eV": -1.1}, "S 3p": {"electrons_per_atom": 4.6, "centre_eV": -2.04, "lower_mark_eV": -4.5, "upper_mark_eV": -0.4}}, "shares_within_0.3_eV_of_the_valence_band_top_percent": {"S 3p": 94, "Ta 5d": 3, "Ge 4p": 1, "the rest": 2}, "shares_within_0.3_eV_of_the_conduction_band_bottom_percent": {"Ta 5d": 70, "S 3p": 21, "the rest": 9}, "shares_of_the_highest_filled_state_percent": {"S 3p": 96, "Ge 4p": 1, "Ta 5d": 1, "the rest": 3}, "shares_of_the_lowest_empty_state_percent": {"Ta 5d": 74, "S 3p": 16, "the rest": 10}}, "ground_state": {"method": "r²SCAN", "program": "our DFT code", "energy_above_hull_meV_per_atom": 0, "magnetic_order": "none"}, "notes_on_the_results": {"notes": ["Part of Ge 4p lies far down, among the s bands, which pull its lower mark down to −12.5 eV, and can pull its centre too, which comes out at −6.13 eV, so neither is given as a value.", "Part of Ta 5d lies far down, among the s bands, which pull its lower mark down to −9.7 eV, and can pull its centre too, which comes out at −3.26 eV, so neither is given as a value.", "The highest energy at which K 3p holds most of the states is −12.82 eV, with no empty range between that and the next filled states."]}, "run_times": {"this_property": ["Our DFT code, r²SCAN single point with density of states (16 atoms, 48 k-points, 567-point k-mesh for the density of states): 54 s on 16 vCPUs (AMD EPYC)."]}}